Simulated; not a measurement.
{"formula": "CsGdTe2", "space_group": "P6_3/mmc", "property": "effective masses", "method": {"name": "r²SCAN+rVV10 without spin–orbit coupling or phonons, as the bare bands' conductivity masses, averaged over each edge's carriers at 300 K", "program": "The DFT code and BoltzTraP2 26.3.1", "known_error": "We have no test on magnets, whose masses depend strongly on the functional."}, "notes": ["A carrier's mass is the harmonic mean over directions.", "The distance to the next band is the least at one k-point, among the states within 0.1 eV of the edge.", "The masses are averaged over magnetic domains.", "Spin–orbit coupling on its heavy atoms can change the masses markedly.", "The moments are held in their order, which a real crystal may have lost at 300 K. Another order, even of nearly the same energy, can halve or double a heavy mass.", "Values are capped at 50 mₑ. A heavier mass is only rough, and the interpolation's noise can make it far too light.", "The remaining notes are on the crystal's structure and ground state.", "The gap in r²SCAN+rVV10 is typically 20 to 30% too narrow, by our tests.", "With spin–orbit coupling a gap in r²SCAN+rVV10 is usually too narrow, so it needn't be nearer the real one than the gap without.", "r²SCAN+rVV10 can choose the wrong magnetic order, or give one to a crystal that really has none."], "values": {"electron_mass_mₑ": 0.57, "electron_masses_by_direction_mₑ": {"in the ab plane": 0.53, "along c": 0.68}, "electron_density_of_states_mass_mₑ": 0.92, "effective_density_of_conduction_states_at_300_K_per_cm3": 2.2e+19, "distance_to_the_next_conduction_band_of_its_spin_eV": 0.0, "hole_mass_mₑ": 0.76, "hole_masses_by_direction_mₑ": {"in the ab plane": 0.5, "along c": "over 50"}, "hole_density_of_states_mass_mₑ": 2.5, "effective_density_of_valence_states_at_300_K_per_cm3": 1e+20, "distance_to_the_next_valence_band_of_its_spin_eV": 0.0}, "structure": {"cell": {"a": 4.536, "c": 17.704}, "sites": [["Cs", "2c", "1/3", "2/3", 0.25], ["Gd", "2a", 0, 0, 0], ["Te", "4f", "1/3", "2/3", 0.5966]], "relaxed_in": "r²SCAN+rVV10", "starting_structure": "a calculated one from the Alexandria database"}, "ground_state": {"method": "r²SCAN+rVV10", "program": "dft", "energy_above_hull_meV_per_atom": 0, "magnetic_order": "antiferromagnetic"}, "notes_on_the_results": {"notes": ["Holes: 0.50 mₑ in the ab plane and 380 along c, with a harmonic mean of 0.76. Their density-of-states mass, with all bands and valleys, is 2.51 mₑ. Two bands of one spin meet at the edge, to within 5 meV.", "The magnetic cell is twice as large as the crystal's primitive cell. That folds the bands, so the next band can be the same one, brought from another wavevector."]}, "run_times": {"this_property": ["r²SCAN+rVV10 single point with band energies, 7 runs (16 atoms, 96 k-points, spin-polarised): from 27 s (bands at 1 k-point) to 3.4 min (bands at 320 k-points) on 16 vCPUs, summing to 13 min.", "BoltzTraP2, band interpolation and Boltzmann transport (16 atoms, 38 bands, 604 irreducible k-points): 23 s on 4 vCPUs (AMD EPYC).", "Together these used 3.4 vCPU-hours."]}}